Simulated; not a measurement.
{"formula": "Hf3Fe2Pd", "space_group": "P4/mmm", "property": "orbital make-up of the electronic states", "method": {"name": "r²SCAN, with Löwdin's projections of the states", "program": "our DFT code", "known_error": "In our tests on 61 crystals, our DFT code and VASP agreed within 0.05 eV on a centre and 1 point on a share nine times in ten, but another choice of orbitals often changes a share by 10 to 60% of itself, and typically moves a centre by 0.1 eV, or by 0.3 for an early metal's d and 0.7 for a metal's p."}, "notes": ["Our DFT code projects the states on free atoms' orbitals, made orthogonal by Löwdin's method, and our own script averages over energy, so counts and shares are approximate.", "A shell's centre is the mean energy of the middle 80% of its filled states, over all its element's atoms, and its marks are the means around their 10% and 90% points. Its count includes its share of the bonds, so a formally empty shell has one too.", "Energies are from the Fermi level, and states are counted down to −12 eV, or −17 for Hf 5d. A shell may have gaps between its marks, so its centre is a mean and needn't be a level. Weight in a distant band can pull a mark far out, and the centre too.", "Densities of states are of both spins, and are converged to about 5%, except beside narrow peaks and in dips. Those at the Fermi level are averaged over about 0.1 eV, so beside a steep edge they take in its tail.", "The rest of the states lies in shells that aren't named, such as most elements' outer s, or in no orbital, as between the atoms. Most metals' empty p shells aren't projected on, so their neighbours' counts and shares take in part of that weight.", "These states are calculated without spin–orbit coupling, which would split Hf 5d.", "These calculations were built for searches that have targets. A number that is said to meet or count for no target, or not to be judged, is one that we don't rely on.", "The remaining notes are on the crystal's structure and ground state.", "r²SCAN puts the magnetic metals Cr, Fe and Co too low in energy beside many of their compounds, so one that has been made can seem unstable, most of all where that element is among its competing phases.", "r²SCAN can give a metal moments that are too large, or that the real one lacks, and can choose the wrong order."], "values": {"filled_shells": {"Hf 5d": {"electrons_per_atom": 3.1, "centre_eV": -2.47, "lower_mark_eV": -4.7, "upper_mark_eV": -0.7}, "Fe 3d": {"electrons_per_atom": 6.9, "centre_eV": -1.73, "lower_mark_eV": -3.2, "upper_mark_eV": -0.6}, "Pd 4d": {"electrons_per_atom": 9.2, "centre_eV": -4.12, "lower_mark_eV": -5.1, "upper_mark_eV": -2.4}}, "states_at_the_fermi_level_per_eV_per_atom": 0.5, "mean_states_per_eV_per_atom_in_ranges_from_the_fermi_level": {"−1.5 to 0 eV": 1.04, "−0.3 to 0 eV": 0.54, "0 to 0.3 eV": 0.62, "0 to 1.5 eV": 0.74}, "shares_at_the_fermi_level_percent": {"Hf 5d": 46, "Fe 3d": 26, "Pd 4d": 6, "the rest": 22}, "states_at_the_fermi_level_per_eV_per_atom_of_its_element": {"Hf 5d": 0.46, "Fe 3d": 0.38, "Pd 4d": 0.19}}, "structure": {"cell": {"a": 3.202, "c": 9.686}, "sites": [["Hf", "1a", 0, 0, 0], ["Hf", "2g", 0, 0, 0.3187], ["Fe", "2h", 0.5, 0.5, 0.1677], ["Pd", "1d", 0.5, 0.5, 0.5]], "relaxed_in": "r²SCAN", "starting_structure": "a calculated one from the Alexandria database"}, "ground_state": {"method": "r²SCAN", "program": "our DFT code", "energy_above_hull_meV_per_atom": 64, "magnetic_order": "ferromagnetic"}, "repeats": [{"of": "the analysis of the shells", "report": ["Our own script projected VASP's r²SCAN states of our DFT code's structure on free atoms' orbitals, made orthogonal by Löwdin's method, so counts and shares are approximate.", "Against our DFT code on the same structure, VASP finds moments that differ by up to 3.03 μB.", "This run departs from the one that found the crystal's state: a moment differs by 3.01 μB. So one of the two isn't converged, or they are in different states. Both runs are VASP's, so its figures, which follow, aren't judged. Filled states per atom, of the shells that this analysis covers, with their centre, and in brackets their mean energies around the 10% and the 90% mark: Hf 5d, 3.0 electrons at −2.47 eV (−4.69 to −0.70); Fe 3d, 6.9 electrons at −1.72 eV (−3.16 to −0.61); Pd 4d, 9.2 electrons at −4.12 eV (−5.14 to −2.44). Energies are from the Fermi level, and states are counted down to −12 eV, or −17 for Hf 5d. A shell may have gaps between its marks, and a little weight in a distant band can pull either one far out."]}, {"of": "the analysis of the Fermi level", "report": ["Our own script projected VASP's r²SCAN states of our DFT code's structure on free atoms' orbitals, made orthogonal by Löwdin's method, so counts and shares are approximate.", "Against our DFT code on the same structure, VASP finds moments that differ by up to 3.03 μB.", "This run departs from the one that found the crystal's state: a moment differs by 3.01 μB. So one of the two isn't converged, or they are in different states. Both runs are VASP's, so its figures, which follow, aren't judged. States at the Fermi level, per eV and per atom of each element: Hf 5d 0.454, Fe 3d 0.383 and Pd 4d 0.187. So the states there are 46% Hf 5d, 26% Fe 3d, 6% Pd 4d and 22% in other orbitals. All the states, of both spins, per eV and atom: 0.496 at the Fermi level. Below it they average 0.534 over 0.3 eV and 1.050 over 1.5 eV, and above it 0.616 and 0.745. Within 1.5 eV of the Fermi level, and averaged over about 0.1 eV, that density is highest (1.72) at the lower end of that range. It is lowest (0.42) at the upper end of that range."]}], "notes_on_the_results": {"notes": ["Within 1.5 eV of the Fermi level the density of states, per eV and atom and averaged over about 0.1 eV, is highest (1.70) at the lower end of that range. Within 1.5 eV of the Fermi level it is lowest (0.42) at the upper end of that range."]}, "run_times": {"this_property": ["Our DFT code, r²SCAN single point with density of states (6 atoms, 484 k-points, 2,800-point k-mesh for the density of states, spin-polarised): 63 s on 16 vCPUs (Intel Xeon)."]}}